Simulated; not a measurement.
{"formula": "Cu2GeS3", "space_group": "Cc", "property": "relaxed structure and ground state", "method": {"name": "r²SCAN+D3", "program": "dft", "in_general": "The crystal is relaxed with density functional theory in a plane-wave PAW code, using r²SCAN+D3, with spin. That is r²SCAN, a meta-GGA functional, with the D3(BJ) correction for dispersion forces. DFT starts from a learned potential's guess (PET-MAD or PET-OMat) where that lies near the starting structure, and from the starting structure too where the guess goes far. A few collinear magnetic orders are tried wherever a moment survives, and the relaxation keeps the starting symmetry unless such an order lowers it. All this is at 0 K, for perfectly ordered crystals, without zero-point energy, spin–orbit coupling or a Hubbard U. D3 adds an attraction between pairs of atoms, whose strength goes by their elements and their numbers of neighbours. It is used with Becke–Johnson damping and without its three-body term. D4 has one, but its pair terms differ too, since they depend on charges and have other fitted numbers. In the binding between layers, chains or molecules, that difference outweighed the triples in about half of 38 crystals that we compared. For some elements the pairs' strength can change abruptly with the number of neighbours, which put steps of up to 75 meV per atom in the energies of their measured crystals as we scaled the cells. Such steps turned up with Cr, Mn, Fe, Co, Ni, Ge, Mo, Tc, Ru, Pd, In, Sn, W, Re, Tl and Pb, though seldom with some of them."}, "notes": ["The dispersion term of r²SCAN+D3 can change abruptly with an atom's number of neighbours. As we scaled measured crystals' cells, this put steps of up to 5 meV per atom in the energies of some with Ge. We didn't check this crystal or its elements' references for such a step. One could make its cell and energy wrong."], "structure": {"cell": {"a": 6.385, "b": 11.151, "c": 6.402, "beta": 109.02}, "sites": [["Cu", "4a", 0, 0.0849, 0], ["Cu", "4a", 0.0033, 0.2527, 0.4995], ["Ge", "4a", 0.0196, 0.4126, 0.0189], ["S", "4a", 0.3789, 0.0823, 0.1331], ["S", "4a", 0.3798, 0.2474, 0.626], ["S", "4a", 0.3843, 0.4155, 0.1243]], "relaxed_in": "r²SCAN+D3", "starting_structure": "a calculated one from the Materials Project", "before_relaxation": {"space_group": "Cc", "cell": {"a": 6.418, "b": 11.203, "c": 6.44, "beta": 109.07}, "sites": [["Cu", "4a", 0, 0.085, 0], ["Cu", "4a", 0.0053, 0.2519, 0.5002], ["Ge", "4a", 0.0206, 0.4126, 0.0192], ["S", "4a", 0.3801, 0.0823, 0.1335], ["S", "4a", 0.3818, 0.2471, 0.6272], ["S", "4a", 0.3846, 0.4156, 0.1247]]}}, "values": {"volume_Å3_per_atom": 17.96, "density_g_per_cm3": 4.56, "formation_energy_eV_per_atom": -0.403, "band_gap_eV": 0.5, "least_direct_gap_eV": 0.5, "magnetic_order": "none"}, "notes_on_the_results": {"notes": ["Relaxed Cu₂GeS₃: space group Cc, 12 atoms in the primitive cell, 17.96 Å³ per atom, 4.56 g/cm³", "Neighbours: Cu1 has 4 S (1 at 2.26, 2 at 2.27 and 1 at 2.29 Å) [CuS₄ tetrahedron]. Cu2 has 4 S (2 at 2.26, 1 at 2.27 and 1 at 2.28 Å) [CuS₄ tetrahedron]. Ge has 4 S (2 at 2.20, 1 at 2.31 and 1 at 2.34 Å) [GeS₄ tetrahedron, angles 105 to 114°]. S1 has 2 Cu at 2.28 and 2.29 Å and 2 Ge at 2.31 and 2.34 Å. S2 has 1 Ge at 2.20 Å and 3 Cu (1 at 2.26 and 2 at 2.27 Å). S3 has 1 Ge at 2.20 Å and 3 Cu (2 at 2.26 and 1 at 2.27 Å). The shortest Cu–Ge distance is 3.57 Å, Cu–Cu 3.65 Å and Ge–Ge 3.75 Å.", "Formation energy: −0.403 eV per atom, from fcc Cu (space group Fm-3m), Ge (space group Fd-3m) and orthorhombic S₈ (space group Fddd).", "Magnetism: no moments survive from a start with parallel spins.", "Band gap (r²SCAN+D3): 0.50 eV, direct, at Γ."]}, "run_times": {"this_calculation": ["r²SCAN+D3 single point, 3 runs (12 atoms): from 16 s (36 k-points, spin-polarised) to 48 s (192 k-points) on 4 vCPUs (AMD EPYC), summing to 1.7 min.", "r²SCAN+D3 relaxation (12 atoms, 100 k-points, 5 steps): 8 s on 16 vCPUs (AMD EPYC).", "r²SCAN+D3 single point with band energies (12 atoms, 5×5×5 k-mesh, bands at 186 k-points): 13 s on 16 vCPUs (AMD EPYC).", "r²SCAN+D3 single point with band energies (12 atoms, 5×5×5 k-mesh, bands at 5 k-points): 14 s on 4 vCPUs (AMD EPYC).", "s-dftd3, D3 dispersion energies at several volumes (12 atoms): 1 s on 4 vCPUs (AMD EPYC).", "Together these used 13 vCPU-minutes."]}}